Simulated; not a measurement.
{"formula": "NdRu4Sb12", "space_group": "Im-3", "property": "Bader charges", "method": {"name": "r²SCAN, with Bader's analysis of the density", "program": "our DFT code", "known_error": "In our tests on ten compounds of lanthanides with 4f in the core, our DFT code's charge on the lanthanide was 0.03 to 0.08 e higher than VASP's, and no other element's differed by more."}, "notes": ["A Bader charge is not an oxidation state: in a salt it's usually smaller, and in an alloy it also counts how the atoms share the space.", "Our own script averages the atoms' charges, and gives any maximum of the density on a bond between two like atoms of a non-metal or metalloid to those atoms.", "Electrons between the atoms, as in an electride, count as an atom's unless the density has a maximum there.", "The values leave out spin–orbit coupling.", "The remaining notes are on the crystal's structure and ground state.", "Nd is calculated as trivalent, with its 4f electrons held in the core, so their moment and levels are left out. Its PAW file is pslibrary's, regenerated with an added f projector that was set by agreement with VASP.", "The ground state's values with spin–orbit coupling are our DFT code's without it, plus the changes that VASP finds in r²SCAN, since our DFT code can't add it with our PAW files that hold 4f electrons in the core."], "values": {"mean_charges_e": {"Nd": 1.63, "Ru": -0.54, "Sb": 0.04}, "mean_basin_volumes_Å3": {"Nd": 22.3, "Ru": 19.4, "Sb": 25.5}}, "structure": {"cell": {"a": 9.33}, "sites": [["Nd", "2a", 0, 0, 0], ["Ru", "8c", 0.25, 0.25, 0.25], ["Sb", "24g", 0, 0.1577, 0.3407]], "relaxed_in": "r²SCAN", "starting_structure": "a calculated one from the Materials Project"}, "ground_state": {"method": "r²SCAN", "program": "our DFT code", "energy_above_hull_meV_per_atom": 0, "magnetic_order_without_4f_moments": "none"}, "run_times": {"this_property": ["Our DFT code, r²SCAN single point with Bader charges (17 atoms, 6×6×6 k-mesh): 41 s on 4 vCPUs (AMD EPYC)."]}}